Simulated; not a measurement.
{"series": "Permittivity and gap: perovskite SrTiO₃ with n times 1 Ba for Sr, with its cations in a quasi-random order, stress-free", "what_changes": "the share", "about": "These values are gathered from the members' own records, and the series may have further members that aren't given here. A pair of members is compared in the methods that have both. The methods disagree on it if two put it in opposite orders, each by more than any stated margin, and it's otherwise too close to tell if one is within that margin. Signs are counted likewise. A percentage is null where the mean size is within the margin. Agreement between methods doesn't show that they're right.", "quantities": [{"quantity": "1000 over the mean static permittivity", "methods_and_checks": [{"for": ["n = 0"], "about": "DFT in VASP at 0 K, in small ordered cells, from structures that the learned potential PET-MAD proposed. Each functional has its own relaxations. A ferroelectric cell's permittivity is that of one frozen domain. So a dopant or strain that makes it more polar can lower it here, and yet raise it at room temperature, by bringing the Curie point nearer. No such permittivity has a check against measurements. Of the checks against measurements that bear on such cells, r²SCAN+rVV10 passed 2 and missed 2, as the members' records say. Undoped SrTiO₃ is slightly ferroelectric here in r²SCAN+rVV10 and PBEsol, but not in the LDA, so a change that undoes this can raise its permittivity. The real crystal isn't polar even when cold, because of its ions' quantum motion, which is left out here."}, {"for": ["n = 1 in 8 formula units, Sr₇BaTi₈O₂₄", "n = 1 in 4 formula units, Sr₃BaTi₄O₁₂", "n = 2 in 8 formula units, Sr₆Ba₂Ti₈O₂₄", "n = 3 in 8 formula units, Sr₅Ba₃Ti₈O₂₄", "n = 4 in 8 formula units, Sr₄Ba₄Ti₈O₂₄", "n = 5 in 8 formula units, Sr₃Ba₅Ti₈O₂₄", "n = 6 in 8 formula units, Sr₂Ba₆Ti₈O₂₄", "n = 7 in 8 formula units, SrBa₇Ti₈O₂₄"], "about": "DFT in VASP at 0 K, in small ordered cells, from structures that the learned potential PET-MAD proposed. Each functional has its own relaxations. A ferroelectric cell's permittivity is that of one frozen domain. So a dopant or strain that makes it more polar can lower it here, and yet raise it at room temperature, by bringing the Curie point nearer. No such permittivity has a check against measurements. Of the checks against measurements that bear on such cells, r²SCAN+rVV10 passed 2 and missed 3, as the members' records say. It missed the check of changes with doping and alloying. A doped cell is one arrangement in one shape of cell, either of which can decide the sign of a change. Undoped SrTiO₃ is slightly ferroelectric here in r²SCAN+rVV10 and PBEsol, but not in the LDA, so a change that undoes this can raise its permittivity. The real crystal isn't polar even when cold, because of its ions' quantum motion, which is left out here."}], "members": [{"member": "n = 0", "note": "By formal charges, its ions' shifts give a polarisation in µC/cm² of 8.6 in r²SCAN+rVV10, 13.5 in PBEsol and 0 in the LDA. Its own record lists a doubt.", "PBEsol": 3.1}, {"member": "n = 1 in 8 formula units, Sr₇BaTi₈O₂₄", "note": "By formal charges, its ions' shifts give a polarisation in µC/cm² of 11.5 in r²SCAN+rVV10, 14.9 in PBEsol and 4.1 in the LDA. Its own record lists a doubt.", "r²SCAN+rVV10": 3.0, "PBEsol": 4.3, "LDA": 0.8}, {"member": "n = 1 in 4 formula units, Sr₃BaTi₄O₁₂", "note": "By formal charges, its ions' shifts give a polarisation in µC/cm² of 14.2 in r²SCAN+rVV10, 16.3 in PBEsol and 9.1 in the LDA. Its own record lists a doubt.", "r²SCAN+rVV10": 3.8, "PBEsol": 4.5, "LDA": 0.8}, {"member": "n = 2 in 8 formula units, Sr₆Ba₂Ti₈O₂₄", "note": "As the cell repeats, its added Ba atoms form endless rows of sites under 4 Å apart. By formal charges, its ions' shifts give a polarisation in µC/cm² of 14 in r²SCAN+rVV10, 16.2 in PBEsol and 9.3 in the LDA. Its own record lists a doubt.", "r²SCAN+rVV10": 2.7, "PBEsol": 4.2, "LDA": 2.2}, {"member": "n = 3 in 8 formula units, Sr₅Ba₃Ti₈O₂₄", "note": "As the cell repeats, its added Ba atoms form endless sheets of sites under 4 Å apart. By formal charges, its ions' shifts give a polarisation in µC/cm² of 16.3 in r²SCAN+rVV10, 17.6 in PBEsol and 11.1 in the LDA. Its own record lists a doubt.", "r²SCAN+rVV10": 7.0, "PBEsol": 7.1, "LDA": 3.2}, {"member": "n = 4 in 8 formula units, Sr₄Ba₄Ti₈O₂₄", "note": "As the cell repeats, its added Ba atoms form an endless network of sites under 4 Å apart. By formal charges, its ions' shifts give a polarisation in µC/cm² of 18.1 in r²SCAN+rVV10, 18.9 in PBEsol and 12.4 in the LDA. Its own record lists a doubt.", "r²SCAN+rVV10": 9.1, "PBEsol": 8.6, "LDA": 3.3}, {"member": "n = 5 in 8 formula units, Sr₃Ba₅Ti₈O₂₄", "note": "As the cell repeats, its remaining Sr atoms form endless sheets of sites under 4 Å apart. By formal charges, its ions' shifts give a polarisation in µC/cm² of 19.7 in r²SCAN+rVV10, 20 in PBEsol and 13.9 in the LDA. Its own record lists a doubt.", "r²SCAN+rVV10": 11.9, "PBEsol": 10.9, "LDA": 5.3}, {"member": "n = 6 in 8 formula units, Sr₂Ba₆Ti₈O₂₄", "note": "As the cell repeats, its remaining Sr atoms form endless rows of sites under 4 Å apart. By formal charges, its ions' shifts give a polarisation in µC/cm² of 21.1 in r²SCAN+rVV10, 21 in PBEsol and 15.2 in the LDA. Its own record lists a doubt.", "r²SCAN+rVV10": 14.4, "PBEsol": 12.9, "LDA": 6.7}, {"member": "n = 7 in 8 formula units, SrBa₇Ti₈O₂₄", "note": "By formal charges, its ions' shifts give a polarisation in µC/cm² of 22.3 in r²SCAN+rVV10, 21.9 in PBEsol and 16.5 in the LDA. Its own record lists a doubt.", "r²SCAN+rVV10": 17.4, "PBEsol": 15.3, "LDA": 9.0}]}, {"quantity": "the permittivity between fields of ±1 MV/cm along the most polarisable axis", "methods_and_checks": [{"for": ["n = 0"], "about": "DFT in VASP at 0 K, in small ordered cells, from structures that the learned potential PET-MAD proposed. Each functional has its own relaxations. Of the checks against measurements that bear on such cells, r²SCAN+rVV10 passed none and missed 1, as the members' records say."}, {"for": ["n = 1 in 8 formula units, Sr₇BaTi₈O₂₄", "n = 1 in 4 formula units, Sr₃BaTi₄O₁₂", "n = 2 in 8 formula units, Sr₆Ba₂Ti₈O₂₄", "n = 3 in 8 formula units, Sr₅Ba₃Ti₈O₂₄", "n = 4 in 8 formula units, Sr₄Ba₄Ti₈O₂₄", "n = 5 in 8 formula units, Sr₃Ba₅Ti₈O₂₄", "n = 6 in 8 formula units, Sr₂Ba₆Ti₈O₂₄", "n = 7 in 8 formula units, SrBa₇Ti₈O₂₄"], "about": "DFT in VASP at 0 K, in small ordered cells, from structures that the learned potential PET-MAD proposed. Each functional has its own relaxations. Of the checks against measurements that bear on such cells, r²SCAN+rVV10 passed none and missed 1, as the members' records say. A doped cell is one arrangement in one shape of cell, either of which can decide the sign of a change."}], "members": [{"member": "n = 0", "note": "The field switches it in r²SCAN+rVV10 and PBEsol. Its own record lists a doubt.", "r²SCAN+rVV10": 239.0, "PBEsol": 267.0, "LDA": 195.0}, {"member": "n = 1 in 8 formula units, Sr₇BaTi₈O₂₄", "note": "The field switches it in every functional. Its own record lists a doubt.", "r²SCAN+rVV10": 253.0, "PBEsol": 269.0, "LDA": 226.0}, {"member": "n = 1 in 4 formula units, Sr₃BaTi₄O₁₂", "note": "The field switches it in r²SCAN+rVV10 and PBEsol. Its own record lists a doubt.", "r²SCAN+rVV10": 241.0, "PBEsol": 251.0, "LDA": 229.0}, {"member": "n = 2 in 8 formula units, Sr₆Ba₂Ti₈O₂₄", "note": "As the cell repeats, its added Ba atoms form endless rows of sites under 4 Å apart. The field switches it in every functional. Its own record lists a doubt.", "r²SCAN+rVV10": 236.0, "PBEsol": 251.0, "LDA": 234.0}, {"member": "n = 3 in 8 formula units, Sr₅Ba₃Ti₈O₂₄", "note": "As the cell repeats, its added Ba atoms form endless sheets of sites under 4 Å apart. The field switches it in every functional. Its own record lists a doubt.", "r²SCAN+rVV10": 261.0, "PBEsol": 266.0, "LDA": 240.0}, {"member": "n = 4 in 8 formula units, Sr₄Ba₄Ti₈O₂₄", "note": "As the cell repeats, its added Ba atoms form an endless network of sites under 4 Å apart. The field switches it in every functional. Its own record lists a doubt.", "r²SCAN+rVV10": 260.0, "PBEsol": 266.0, "LDA": 239.0}, {"member": "n = 5 in 8 formula units, Sr₃Ba₅Ti₈O₂₄", "note": "As the cell repeats, its remaining Sr atoms form endless sheets of sites under 4 Å apart. The field switches it in every functional. Its own record lists a doubt.", "r²SCAN+rVV10": 270.0, "PBEsol": 271.0, "LDA": 243.0}, {"member": "n = 6 in 8 formula units, Sr₂Ba₆Ti₈O₂₄", "note": "As the cell repeats, its remaining Sr atoms form endless rows of sites under 4 Å apart. The field switches it in every functional. Its own record lists a doubt.", "r²SCAN+rVV10": 270.0, "PBEsol": 275.0, "LDA": 245.0}, {"member": "n = 7 in 8 formula units, SrBa₇Ti₈O₂₄", "note": "The field switches it in PBEsol and the LDA. Its own record lists a doubt.", "r²SCAN+rVV10": 70.5, "PBEsol": 284.0, "LDA": 257.0}], "agreement": {"margin": 7.3, "all methods": {"on_each_member's_sign": {"agree": 9, "disagree": 0}, "on_each_pair's_order": {"agree": 7, "disagree": 11, "too_close_to_tell": 18}}, "PBEsol against r²SCAN+rVV10": {"on_each_member's_sign": {"agree": 9, "disagree": 0}, "on_each_pair's_order": {"agree": 13, "disagree": 8, "too_close_to_tell": 15}, "mean_difference": 33.3, "mean_absolute_difference_as_percent_of_the_mean_size": 14.3, "mean_absolute_difference_in_changes_between_members_as_percent_of_their_mean_size": 98.7}, "LDA against r²SCAN+rVV10": {"on_each_member's_sign": {"agree": 9, "disagree": 0}, "on_each_pair's_order": {"agree": 14, "disagree": 9, "too_close_to_tell": 13}, "mean_difference": 0.833, "mean_absolute_difference_as_percent_of_the_mean_size": 17.4, "mean_absolute_difference_in_changes_between_members_as_percent_of_their_mean_size": 107.1}}}, {"quantity": "the gap, in eV", "methods_and_checks": [{"for": ["n = 0"], "about": "DFT in VASP at 0 K, in small ordered cells, from structures that the learned potential PET-MAD proposed. Each functional has its own relaxations, but for the hybrids and any G₀W₀, which are on the r²SCAN+rVV10 structures. Of the checks against measurements that bear on such cells, HSE06 passed 1 and missed none, as the members' records say."}, {"for": ["n = 1 in 8 formula units, Sr₇BaTi₈O₂₄", "n = 1 in 4 formula units, Sr₃BaTi₄O₁₂", "n = 2 in 8 formula units, Sr₆Ba₂Ti₈O₂₄", "n = 3 in 8 formula units, Sr₅Ba₃Ti₈O₂₄", "n = 4 in 8 formula units, Sr₄Ba₄Ti₈O₂₄", "n = 5 in 8 formula units, Sr₃Ba₅Ti₈O₂₄", "n = 6 in 8 formula units, Sr₂Ba₆Ti₈O₂₄", "n = 7 in 8 formula units, SrBa₇Ti₈O₂₄"], "about": "DFT in VASP at 0 K, in small ordered cells, from structures that the learned potential PET-MAD proposed. Each functional has its own relaxations, but for the hybrids and any G₀W₀, which are on the r²SCAN+rVV10 structures. Of the checks against measurements that bear on such cells, HSE06 passed 1 and missed none, as the members' records say. A doped cell is one arrangement in one shape of cell, either of which can decide the sign of a change."}], "members": [{"member": "n = 0", "note": "Its own record lists a doubt.", "r²SCAN+rVV10": 2.38, "PBEsol": 2.12, "LDA": 1.98, "HSE06": 3.49, "dielectric-dependent hybrid": 3.42}, {"member": "n = 1 in 8 formula units, Sr₇BaTi₈O₂₄", "note": "Its own record lists a doubt.", "r²SCAN+rVV10": 2.36, "PBEsol": 2.06, "LDA": 1.91, "HSE06": 3.47, "dielectric-dependent hybrid": 3.39}, {"member": "n = 1 in 4 formula units, Sr₃BaTi₄O₁₂", "note": "Its own record lists a doubt.", "r²SCAN+rVV10": 2.38, "PBEsol": 2.01, "LDA": 1.88, "HSE06": 3.49, "dielectric-dependent hybrid": 3.43}, {"member": "n = 2 in 8 formula units, Sr₆Ba₂Ti₈O₂₄", "note": "As the cell repeats, its added Ba atoms form endless rows of sites under 4 Å apart. Its own record lists a doubt.", "r²SCAN+rVV10": 2.37, "PBEsol": 2.0, "LDA": 1.88, "HSE06": 3.48, "dielectric-dependent hybrid": 3.41}, {"member": "n = 3 in 8 formula units, Sr₅Ba₃Ti₈O₂₄", "note": "As the cell repeats, its added Ba atoms form endless sheets of sites under 4 Å apart. Its own record lists a doubt.", "r²SCAN+rVV10": 2.46, "PBEsol": 2.07, "LDA": 1.92, "HSE06": 3.57, "dielectric-dependent hybrid": 3.52}, {"member": "n = 4 in 8 formula units, Sr₄Ba₄Ti₈O₂₄", "note": "As the cell repeats, its added Ba atoms form an endless network of sites under 4 Å apart. Its own record lists a doubt.", "r²SCAN+rVV10": 2.49, "PBEsol": 2.1, "LDA": 1.92, "HSE06": 3.6, "dielectric-dependent hybrid": 3.56}, {"member": "n = 5 in 8 formula units, Sr₃Ba₅Ti₈O₂₄", "note": "As the cell repeats, its remaining Sr atoms form endless sheets of sites under 4 Å apart. Its own record lists a doubt.", "r²SCAN+rVV10": 2.58, "PBEsol": 2.17, "LDA": 1.98, "HSE06": 3.69, "dielectric-dependent hybrid": 3.66}, {"member": "n = 6 in 8 formula units, Sr₂Ba₆Ti₈O₂₄", "note": "As the cell repeats, its remaining Sr atoms form endless rows of sites under 4 Å apart. Its own record lists a doubt.", "r²SCAN+rVV10": 2.62, "PBEsol": 2.21, "LDA": 2.02, "HSE06": 3.73, "dielectric-dependent hybrid": 3.72}, {"member": "n = 7 in 8 formula units, SrBa₇Ti₈O₂₄", "note": "Its own record lists a doubt.", "r²SCAN+rVV10": 2.69, "PBEsol": 2.27, "LDA": 2.08, "HSE06": 3.81, "dielectric-dependent hybrid": 3.8}], "agreement": {"margin": 0.02, "all methods": {"on_each_member's_sign": {"agree": 9, "disagree": 0}, "on_each_pair's_order": {"agree": 24, "disagree": 3, "too_close_to_tell": 9}}, "PBEsol against r²SCAN+rVV10": {"on_each_member's_sign": {"agree": 9, "disagree": 0}, "on_each_pair's_order": {"agree": 27, "disagree": 1, "too_close_to_tell": 8}, "mean_difference": -0.369, "mean_absolute_difference_as_percent_of_the_mean_size": 14.9, "mean_absolute_difference_in_changes_between_members_as_percent_of_their_mean_size": 41.5}, "LDA against r²SCAN+rVV10": {"on_each_member's_sign": {"agree": 9, "disagree": 0}, "on_each_pair's_order": {"agree": 24, "disagree": 2, "too_close_to_tell": 10}, "mean_difference": -0.529, "mean_absolute_difference_as_percent_of_the_mean_size": 21.3, "mean_absolute_difference_in_changes_between_members_as_percent_of_their_mean_size": 61.2}, "HSE06 against r²SCAN+rVV10": {"on_each_member's_sign": {"agree": 9, "disagree": 0}, "on_each_pair's_order": {"agree": 30, "disagree": 0, "too_close_to_tell": 6}, "mean_difference": 1.11, "mean_absolute_difference_as_percent_of_the_mean_size": 44.8, "mean_absolute_difference_in_changes_between_members_as_percent_of_their_mean_size": 1.6}, "dielectric-dependent hybrid against r²SCAN+rVV10": {"on_each_member's_sign": {"agree": 9, "disagree": 0}, "on_each_pair's_order": {"agree": 30, "disagree": 0, "too_close_to_tell": 6}, "mean_difference": 1.06, "mean_absolute_difference_as_percent_of_the_mean_size": 42.9, "mean_absolute_difference_in_changes_between_members_as_percent_of_their_mean_size": 23.3}}}]}